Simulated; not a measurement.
{"material": "A free film of monoclinic (P2₁/c) HfO2 with (-111) faces, 5 layers of cations thick, at its crystal's own lattice, with 4 × (O replaced by 2 F) on each face of the cell", "series": ["A free film of monoclinic (P2₁/c) HfO2 with (-111) faces, 5 layers of cations thick, at its crystal's own lattice, with both faces ended alike. What changes is the ending.", "A free film of monoclinic (P2₁/c) HfO2 with (-111) faces, 5 layers of cations thick, at its crystal's own lattice, with n × (O replaced by 2 F) on each face of the cell. What changes is the number n.", "A free film of a compound in the phase monoclinic (P2₁/c) with (-111) faces, 5 layers of cations thick, at its crystal's own lattice, with 4 × (O replaced by 2 F) on each face of the cell. What changes is the compound.", "A free film of monoclinic (P2₁/c) HfO2 with (-111) faces, at its crystal's own lattice, with 4 × (O replaced by 2 F) on each face of the cell. What changes is the thickness.", "A free film of HfO2 with faces that come from the fluorite cube's {111}, 5 layers of cations thick, at its crystal's own lattice, with 4 × (O replaced by 2 F) on each face of the cell. What changes is the phase and its face."], "method": "Plane-wave PAW DFT in VASP 6.6.1, with static nuclei and a 600 eV cutoff, on a neutral periodic film of Hf20O32F16 with 14 Å of vacuum and a dipole correction. It was cut from the crystal's r²SCAN+rVV10 structure (indexed on a cell of 5.087, 5.183 and 5.249 Å at 90.0°, 99.3° and 90.0°), with a face of 6.693 × 7.262 Å at 63.7°. Energies are on a 1×2 k-mesh that is shifted off Γ. Levels are on a 2×2 one with Γ, which can miss a band's edge, and so are HSE06's energies, as differences from r²SCAN+rVV10's. One-shot HSE06 is HSE06's energy and levels on r²SCAN+rVV10's orbitals, without self-consistency. There is no vibrational energy, substrate or electrode. The learned potential PET-MAD, with an electrostatic term of ours, relaxed 1442 arrangements of a face on 3 cuts of the crystal, with the inside held, and then 76 whole films. It also relaxed 19 starts made from the forms that like films take at another thickness or strain, in a smaller cell or in a like compound. With steps from PET-MAD, r²SCAN+rVV10 relaxed 10 structures, and this is the lowest that keeps the phase. The others ended +0.02, +0.04, +0.08, +0.17, +0.35, +0.36, +0.42, +0.58 and +0.58 eV from it. No larger cell was searched, and no other phase unless this film or a like one fell into it. Every atom was free, with no symmetry. The other functionals' values are single points on that structure and on its crystal's. By our own marks, a film keeps its phase if at most a twentieth of its middle layers' bonds break, as few are new, and as vectors they lie within 0.42 Å of the crystal's on average. A bond that moves by over 1.2 Å counts as broken.", "known_errors": ["We have no measured energy for this sort of ending.", "The crystals' ionisation energies in HSE06, one-shot or self-consistent, against 9 from photoemission on oxides and GaN: 7% off on average (our mark is 10%), and 3 are too large in size; the changes between them are 71% off (mark 50%), and 24 of 27 go the right way. This missed our marks.", "A search with twice the effort, from another seed, found a lower form, by over 0.02 J/m², in 3 of 34 films with an ending or moved ions that keep their phase. The largest gain was 0.09 J/m², or 8% of their mean surface energy.", "The records give the forms so found, but a film with no such start may have missed as much.", "In PBEsol, Quantum ESPRESSO's energies for each area differ from VASP's by 1.1% on average, in 82 of our bare films.", "On average over the 348 of our bare HfO2 films that had both, one-shot HSE06 differs from self-consistent HSE06 by 0.3% in the energy for each area, +0.05 eV (+0.6%) in the ionisation energy and +0.13 eV (+2.5%) in the gap.", "Another code, our DFT code, with its own PAW files, puts the polar, antipolar and tetragonal crystals' r²SCAN+rVV10 energies over the monoclinic's within 2.1 meV per cation of VASP's, and within 3.5%."], "thickness_at_the_crystal's_density_nm": 1.57, "r²SCAN+rVV10_phase": "Of the 56 bonds that its middle has as cut, it has broken 0, and it has made 0 new. As vectors they lie 0.03 Å from the crystal's. The coordination there is 6.7. So it keeps its phase.", "energies": {"about": "The film's energy over that of its crystal and the gases, for the area of its two faces, so it's their mean. The cell takes up 16 HF and gives off 8 H2O, as free molecules at 0 K.", "surface_energy_J_per_m2": {"r²SCAN+rVV10": -1.055, "r²SCAN": -1.214, "PBEsol": -0.984, "LDA": -1.113, "one-shot HSE06": -1.041}, "the_compound's_usual_phase": "monoclinic (P2₁/c)", "the_film's_energy_over_that_phase's_crystal_and_the_gases_meV_per_cation": {"r²SCAN+rVV10": -286.8, "r²SCAN": -330.1, "PBEsol": -267.7, "LDA": -302.6, "one-shot HSE06": -283.1}, "coverage": "9.18 × (O replaced by 2 F) per nm²", "energy_of_the_change_from_the_bare_film_eV": {"for": "each (O replaced by 2 F)", "r²SCAN+rVV10": -1.74, "r²SCAN": -1.684, "PBEsol": -1.47, "LDA": -1.706, "one-shot HSE06": -1.476, "methods_agree_on_the_sign": "yes"}}, "r²SCAN+rVV10_stress": {"about": "The film's stress beyond its crystal's, as the mean of its two faces. It's positive where a face would shrink, and x is along the cell's first axis.", "surface_stress_N_per_m": {"xx": 0.34, "yy": -0.24, "xy": 0.06}}, "levels_eV": {"the_top's_vacuum_over_the_bottom's": {"r²SCAN+rVV10": 0.2, "r²SCAN": 0.19, "PBEsol": 0.15, "LDA": 0.14}, "about_the_edges": "Against the vacuum beside each face. The film's own edges are its last filled and first empty levels, wherever in the film they lie. The crystal's edges are those of the bulk, placed by the mean potential at the middle layers' cations, so they leave out surface states and confinement.", "the_film's_own_edges": {"r²SCAN+rVV10": {"top": {"ionisation_energy": 10.16, "electron_affinity": 5.43}, "bottom": {"ionisation_energy": 9.97, "electron_affinity": 5.23}, "gap": 4.74}, "one-shot HSE06": {"top": {"ionisation_energy": 10.9, "electron_affinity": 4.96}, "bottom": {"ionisation_energy": 10.71, "electron_affinity": 4.76}, "gap": 5.95}}, "the_crystal's_edges": {"r²SCAN+rVV10": {"top": {"ionisation_energy": 10.12, "electron_affinity": 5.56}, "bottom": {"ionisation_energy": 9.92, "electron_affinity": 5.36}, "gap": 4.56}, "one-shot HSE06": {"top": {"ionisation_energy": 10.85, "electron_affinity": 5.1}, "bottom": {"ionisation_energy": 10.65, "electron_affinity": 4.9}, "gap": 5.75}}, "change_in_the_crystal's_ionisation_energy_from_the_bare_film_as_the_faces'_mean": {"r²SCAN+rVV10": 2.74, "one-shot HSE06": 2.73, "methods_agree_on_the_sign": "yes"}}, "r²SCAN+rVV10_structure": {"about": "Coordinations are Hoppe's effective ones, with their weighted bond lengths. An anion's charge is Bader's, with its hydrogens'. A face's anions are those down to 1.2 Å under its outer layer of cations.", "space_group_within_0.05_A": "P1", "its_cut_leaves_two_like_faces": false, "the_crystal": {"coordination": 6.8, "bond_A": 2.125, "bader_charge_e": 2.65, "anions": ["4 O on 3 cations at 2.08 Å, -1.30 e", "4 O on 4 cations at 2.19 Å, -1.35 e"]}, "layers_of_cations_from_the_top": {"coordination": [6.2, 6.8, 6.7, 6.8, 6.6], "bond_A": [2.079, 2.121, 2.127, 2.118, 2.097], "bader_charge_e": [2.73, 2.66, 2.66, 2.66, 2.73]}, "each_face's_anions_and_any_foreign_ones_inside": {"top": ["3 F on 1 cation at 1.88 Å, -0.65 e", "4 F on 2 cations at 2.09 Å, -0.73 e", "1 F on 3 cations at 2.24 Å, -0.76 e", "2 O on 3 cations at 2.09 Å, -1.30 e", "1 O on 4 cations at 2.20 Å, -1.35 e"], "bottom": ["2 F on 1 cation at 1.88 Å, -0.65 e", "5 F on 2 cations at 2.12 Å, -0.73 e", "1 F on 3 cations at 2.19 Å, -0.76 e", "2 O on 3 cations at 2.08 Å, -1.28 e", "1 O on 4 cations at 2.19 Å, -1.34 e"]}, "cell_A": [[6.693, 0.0, 0.0], [3.221, 6.509, 0.0], [0.0, 0.0, 32.8]], "fractional_positions": {"F": "0.0289 0.6788 0.7858; 0.4574 0.8070 0.7783; 0.7976 0.2457 0.7636; 0.1520 0.3367 0.7422; 0.3942 0.5302 0.7280; 0.7201 0.8813 0.7268; 0.3521 0.0618 0.6937; 0.7003 0.2019 0.6838; 0.5827 0.5331 0.3160; 0.9248 0.6621 0.3049; 0.3904 0.9291 0.2914; 0.0708 0.2657 0.2863; 0.7258 0.2005 0.2741; 0.2249 0.7051 0.2676; 0.8987 0.9390 0.2163; 0.2206 0.0798 0.2142", "Hf": "0.0418 0.6522 0.7286; 0.4762 0.7683 0.7216; 0.9679 0.2086 0.7161; 0.8177 0.5746 0.6388; 0.3380 0.0224 0.6284; 0.7740 0.1242 0.6226; 0.2964 0.5732 0.6174; 0.1204 0.9405 0.5414; 0.6436 0.3909 0.5340; 0.0787 0.4906 0.5291; 0.6025 0.9403 0.5203; 0.4268 0.3064 0.4457; 0.9537 0.7527 0.4391; 0.3828 0.8589 0.4327; 0.9105 0.3026 0.4251; 0.7300 0.6776 0.3533; 0.2539 0.1255 0.3400; 0.7018 0.2120 0.3372; 0.2185 0.6681 0.3300; 0.0605 0.0159 0.2540", "O": "0.1203 0.8973 0.7177; 0.7921 0.5378 0.7041; 0.0970 0.5907 0.6648; 0.4538 0.7181 0.6530; 0.0084 0.2337 0.6482; 0.6939 0.8898 0.6342; 0.4183 0.2605 0.6196; 0.1006 0.9083 0.6062; 0.6605 0.4329 0.6008; 0.0136 0.5590 0.5894; 0.4032 0.9549 0.5685; 0.7584 0.0805 0.5577; 0.3165 0.6065 0.5511; 0.9998 0.2531 0.5391; 0.7223 0.6279 0.5232; 0.4064 0.2746 0.5116; 0.9641 0.7998 0.5048; 0.3178 0.9299 0.4931; 0.7107 0.3169 0.4736; 0.0669 0.4434 0.4620; 0.6224 0.9729 0.4552; 0.3072 0.6194 0.4441; 0.0282 0.9912 0.4278; 0.7146 0.6415 0.4168; 0.2697 0.1647 0.4078; 0.6237 0.2978 0.3977; 0.0220 0.6746 0.3782; 0.3776 0.8005 0.3675; 0.9250 0.3388 0.3605; 0.6162 0.9850 0.3505; 0.3492 0.3535 0.3308; 0.0217 0.9856 0.3240"}}, "notes_on_the_results": {"doubts": ["It lies on another cut of the crystal than the one that breaks the fewest bonds, on which it ended higher or left its phase. Its cut leaves part of a rumpled layer on each face, so each of its layers here joins parts of two. Like films may lie on either cut, and a difference between them can be mainly due to that.", "The bare film that its change counts from lies on another cut of the crystal, so that change includes rearranging the film from one cut to the other."]}, "run_times": ["a crystal's r²SCAN+rVV10 relaxation in VASP, with steps from PET-MAD (12 atoms): 473 s on 16 vCPUs (AMD EPYC).", "a search of the faces with the learned potential PET-MAD, 7 runs (60 to 68 atoms): 224 to 532 s each on 16 vCPUs (AMD EPYC, Intel Xeon).", "a film's r²SCAN+rVV10 relaxation in VASP, with steps from PET-MAD, 12 runs (60 to 68 atoms): 795 to 7,457 s each on 16 vCPUs (AMD EPYC, Intel Xeon).", "relaxations with the learned potential PET-MAD, 5 runs (60 to 68 atoms): 45 to 88 s each on 8 vCPUs (AMD EPYC, Intel Xeon).", "a film's single points in VASP, in r²SCAN+rVV10, r²SCAN, PBEsol and the LDA, with Bader's charges by critic2, 2 runs (60 to 68 atoms): 738 to 1,269 s each on 16 vCPUs (AMD EPYC, Intel Xeon).", "a film's one-shot HSE06 single point in VASP, after one in r²SCAN+rVV10 (68 atoms): 1,229 s on 32 vCPUs (AMD EPYC).", "a crystal's single points in VASP, in r²SCAN+rVV10, r²SCAN, PBEsol and the LDA, with Bader's charges by critic2 (12 atoms): 213 s on 8 vCPUs (AMD EPYC).", "a crystal's one-shot HSE06 single point in VASP, after one in r²SCAN+rVV10, 2 runs (12 atoms): 135 to 283 s each on 8 vCPUs (AMD EPYC).", "a crystal's single points in VASP, in r²SCAN+rVV10, r²SCAN, PBEsol and the LDA, with Bader's charges by critic2 (12 atoms): 176 s on 16 vCPUs (AMD EPYC).", "a film's one-shot HSE06 single point in VASP, after one in r²SCAN+rVV10 (60 atoms): 966 s on 16 vCPUs (AMD EPYC).", "a molecule's r²SCAN+rVV10 relaxation in VASP, and its single points in the other functionals, 2 runs (2 to 3 atoms): 457 to 496 s each on 16 vCPUs (AMD EPYC)."]}